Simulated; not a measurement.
{"formula": "YCrGeO5", "space_group": "Pbam", "property": "Bader charges", "method": {"name": "r²SCAN+U (U = 1 eV on Cr), with Bader's analysis of the density", "program": "our DFT code", "known_error": "In our tests on over 100 crystals, our DFT code's and VASP's mean charges of an element differed by 0.01 e in the median, and by about 0.3 e at most, in perchlorates, where our DFT code's match a calculation with all the electrons."}, "notes": ["A Bader charge is not an oxidation state: in a salt it's usually smaller, and in an alloy it also counts how the atoms share the space.", "Our own script averages the atoms' charges, and gives any maximum of the density on a bond between two like atoms of a non-metal or metalloid to those atoms.", "The remaining notes are on the crystal's structure and ground state.", "In our tests on oxides, the gap in r²SCAN with a U missed measured ones by 0.5 eV on average, and was about as often too wide as too narrow.", "r²SCAN+U can choose the wrong magnetic order, or give one to a crystal that really has none."], "values": {"mean_charges_e": {"Y": 2.29, "Cr": 1.87, "Ge": 2.49, "O": -1.33}, "mean_basin_volumes_Å3": {"Y": 12.3, "Cr": 7.3, "Ge": 7.2, "O": 12.3}}, "structure": {"cell": {"a": 7.365, "b": 8.424, "c": 5.688}, "sites": [["Y", "4g", 0.1447, 0.3259, 0], ["Cr", "4e", 0, 0, 0.2522], ["Ge", "4h", 0.1136, 0.644, 0.5], ["O", "4f", 0, 0.5, 0.2872], ["O", "4g", 0.1693, 0.0556, 0], ["O", "4h", 0.1622, 0.0768, 0.5], ["O", "8i", 0.1056, 0.783, 0.252]], "relaxed_in": "r²SCAN+U (U = 1 eV on Cr)", "starting_structure": "a calculated one from the Materials Project"}, "ground_state": {"method": "r²SCAN+U", "program": "our DFT code", "energy_above_hull_meV_per_atom": 0, "magnetic_order": "antiferromagnetic"}, "run_times": {"this_property": ["Our DFT code, r²SCAN+U single point with Bader charges (32 atoms, 120 k-points, spin-polarised): 89 s on 16 vCPUs (AMD EPYC)."]}}